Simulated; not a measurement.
{"series": "on bare TiN(100): MMe₃ dissociates at its bond to Me", "what_changes": "the central atom M", "about": "These values are gathered from the members' own records, and the series may have further members that aren't given here. A pair of members is compared in the methods that have both. The methods disagree on it if two put it in opposite orders, each by more than any stated margin, and it's otherwise too close to tell if one is within that margin. Signs are counted likewise. A percentage is null where the mean size is within the margin. Agreement between methods doesn't show that they're right.", "quantities": [{"quantity": "the barrier from the lowest earlier minimum on the surface to the saddle, in eV", "methods_and_checks": ["Plane-wave PAW DFT on slabs in the DFT code, with no zero-point terms. A learned potential proposed the structures, r²SCAN+rVV10 converged them, and any other method is a single point on those. This sort of step missed our check against measurements. Against 10 barriers from the gas to the dissociation of H₂, CH₄ and NH₃ on elemental metals, derived from experiments, r²SCAN+rVV10 was off by 0.34 eV on average (55% of their mean size), and too low in 9. Of 24 differences over 0.3 eV between those cases, r²SCAN+rVV10 had the right sign in 24, and was off by 0.26 eV (35%) on average. Most of the references are for a rigid face, where ours relaxes. That of H₂ on Ru is on the way in from the gas, where ours is a later saddle. No precursor was checked. RPBE has no dispersion term, so can put a state that dispersion binds, as it does a large adsorbed molecule, far too high. The methods' agreement is therefore also counted without it."], "members": [{"member": "Al (monomer)", "note": "Its own record lists a doubt. The program warned of one of its states in rev-vdW-DF2 and RPBE.", "r²SCAN+rVV10": 1.56, "rev-vdW-DF2": 1.48, "RPBE": 1.46}, {"member": "Ga", "note": "Its own record lists a doubt. Its saddle is very loose, or another motion's. The program warned of one of its states in rev-vdW-DF2 and RPBE.", "r²SCAN+rVV10": 1.38, "rev-vdW-DF2": 1.29, "RPBE": 1.28}, {"member": "In", "note": "Its own record lists a doubt.", "r²SCAN+rVV10": 0.63, "rev-vdW-DF2": 0.63, "RPBE": 0.7}], "agreement": {"margin": 0.03, "all methods but RPBE": {"on_each_member's_sign": {"agree": 3, "disagree": 0}, "on_each_pair's_order": {"agree": 3, "disagree": 0}}, "all methods": {"on_each_member's_sign": {"agree": 3, "disagree": 0}, "on_each_pair's_order": {"agree": 3, "disagree": 0}}, "rev-vdW-DF2 against r²SCAN+rVV10": {"on_each_member's_sign": {"agree": 3, "disagree": 0}, "on_each_pair's_order": {"agree": 3, "disagree": 0}, "mean_difference": -0.0567, "mean_absolute_difference_as_percent_of_the_mean_size": 4.8, "mean_absolute_difference_in_changes_between_members_as_percent_of_their_mean_size": 9.7}, "RPBE against r²SCAN+rVV10": {"on_each_member's_sign": {"agree": 3, "disagree": 0}, "on_each_pair's_order": {"agree": 3, "disagree": 0}, "mean_difference": -0.0433, "mean_absolute_difference_as_percent_of_the_mean_size": 7.6, "mean_absolute_difference_in_changes_between_members_as_percent_of_their_mean_size": 18.3}}}, {"quantity": "the largest rise on the whole way from the reactants to the products, any desorption included, in eV", "methods_and_checks": ["Plane-wave PAW DFT on slabs in the DFT code, with no zero-point terms. A learned potential proposed the structures, r²SCAN+rVV10 converged them, and any other method is a single point on those. This sort of step missed our check against measurements. Against 10 barriers from the gas to the dissociation of H₂, CH₄ and NH₃ on elemental metals, derived from experiments, r²SCAN+rVV10 was off by 0.34 eV on average (55% of their mean size), and too low in 9. Of 24 differences over 0.3 eV between those cases, r²SCAN+rVV10 had the right sign in 24, and was off by 0.26 eV (35%) on average. Most of the references are for a rigid face, where ours relaxes. That of H₂ on Ru is on the way in from the gas, where ours is a later saddle. No precursor was checked. RPBE has no dispersion term, so can put a state that dispersion binds, as it does a large adsorbed molecule, far too high. The methods' agreement is therefore also counted without it."], "members": [{"member": "Al (monomer)", "note": "Its own record lists a doubt. The program warned of one of its states in rev-vdW-DF2 and RPBE.", "r²SCAN+rVV10": 1.56, "rev-vdW-DF2": 1.48, "RPBE": 1.46}, {"member": "Ga", "note": "Its own record lists a doubt. Its saddle is very loose, or another motion's. The program warned of one of its states in rev-vdW-DF2 and RPBE.", "r²SCAN+rVV10": 1.38, "rev-vdW-DF2": 1.29, "RPBE": 1.4}, {"member": "In", "note": "Its own record lists a doubt.", "r²SCAN+rVV10": 0.63, "rev-vdW-DF2": 0.63, "RPBE": 0.87}], "agreement": {"margin": 0.03, "all methods but RPBE": {"on_each_member's_sign": {"agree": 3, "disagree": 0}, "on_each_pair's_order": {"agree": 3, "disagree": 0}}, "all methods": {"on_each_member's_sign": {"agree": 3, "disagree": 0}, "on_each_pair's_order": {"agree": 3, "disagree": 0}}, "rev-vdW-DF2 against r²SCAN+rVV10": {"on_each_member's_sign": {"agree": 3, "disagree": 0}, "on_each_pair's_order": {"agree": 3, "disagree": 0}, "mean_difference": -0.0567, "mean_absolute_difference_as_percent_of_the_mean_size": 4.8, "mean_absolute_difference_in_changes_between_members_as_percent_of_their_mean_size": 9.7}, "RPBE against r²SCAN+rVV10": {"on_each_member's_sign": {"agree": 3, "disagree": 0}, "on_each_pair's_order": {"agree": 3, "disagree": 0}, "mean_difference": 0.0533, "mean_absolute_difference_as_percent_of_the_mean_size": 10.1, "mean_absolute_difference_in_changes_between_members_as_percent_of_their_mean_size": 36.6}}}, {"quantity": "the saddle's energy from the gas, in eV", "methods_and_checks": ["Plane-wave PAW DFT on slabs in the DFT code, with no zero-point terms. A learned potential proposed the structures, r²SCAN+rVV10 converged them, and any other method is a single point on those. This sort of step missed our check against measurements. Against 10 barriers from the gas to the dissociation of H₂, CH₄ and NH₃ on elemental metals, derived from experiments, r²SCAN+rVV10 was off by 0.34 eV on average (55% of their mean size), and too low in 9. Of 24 differences over 0.3 eV between those cases, r²SCAN+rVV10 had the right sign in 24, and was off by 0.26 eV (35%) on average. Most of the references are for a rigid face, where ours relaxes. That of H₂ on Ru is on the way in from the gas, where ours is a later saddle. No precursor was checked. RPBE has no dispersion term, so can put a state that dispersion binds, as it does a large adsorbed molecule, far too high. The methods' agreement is therefore also counted without it."], "members": [{"member": "Al (monomer)", "note": "Its own record lists a doubt. The program warned of one of its states in rev-vdW-DF2 and RPBE.", "rev-vdW-DF2": -0.31, "RPBE": 0.97}, {"member": "Ga", "note": "Its own record lists a doubt. Its saddle is very loose, or another motion's. The program warned of one of its states in rev-vdW-DF2 and RPBE.", "rev-vdW-DF2": 0.07, "RPBE": 1.4}, {"member": "In", "note": "Its own record lists a doubt.", "rev-vdW-DF2": -0.5, "RPBE": 0.87}]}, {"quantity": "the adsorption energy, in eV", "methods_and_checks": ["Plane-wave PAW DFT on slabs in the DFT code, with no zero-point terms. A learned potential proposed the structures, r²SCAN+rVV10 converged them, and any other method is a single point on those. This sort of step missed our check against measurements. Against 10 barriers from the gas to the dissociation of H₂, CH₄ and NH₃ on elemental metals, derived from experiments, r²SCAN+rVV10 was off by 0.34 eV on average (55% of their mean size), and too low in 9. Of 24 differences over 0.3 eV between those cases, r²SCAN+rVV10 had the right sign in 24, and was off by 0.26 eV (35%) on average. Most of the references are for a rigid face, where ours relaxes. That of H₂ on Ru is on the way in from the gas, where ours is a later saddle. No precursor was checked. RPBE has no dispersion term, so can put a state that dispersion binds, as it does a large adsorbed molecule, far too high. The methods' agreement is therefore also counted without it."], "members": [{"member": "Al (monomer)", "note": "Its own record lists a doubt. The program warned of one of its states in rev-vdW-DF2 and RPBE.", "r²SCAN+rVV10": -2.15, "rev-vdW-DF2": -1.79, "RPBE": -0.49}, {"member": "Ga", "note": "Its own record lists a doubt. The program warned of one of its states in rev-vdW-DF2 and RPBE.", "r²SCAN+rVV10": -1.57, "rev-vdW-DF2": -1.21, "RPBE": 0.11}, {"member": "In", "note": "Its own record lists a doubt.", "r²SCAN+rVV10": -1.48, "rev-vdW-DF2": -1.13, "RPBE": 0.17}], "agreement": {"margin": 0.03, "all methods but RPBE": {"on_each_member's_sign": {"agree": 3, "disagree": 0}, "on_each_pair's_order": {"agree": 3, "disagree": 0}}, "all methods": {"on_each_member's_sign": {"agree": 1, "disagree": 2}, "on_each_pair's_order": {"agree": 3, "disagree": 0}}, "rev-vdW-DF2 against r²SCAN+rVV10": {"on_each_member's_sign": {"agree": 3, "disagree": 0}, "on_each_pair's_order": {"agree": 3, "disagree": 0}, "mean_difference": 0.357, "mean_absolute_difference_as_percent_of_the_mean_size": 20.6, "mean_absolute_difference_in_changes_between_members_as_percent_of_their_mean_size": 1.5}, "RPBE against r²SCAN+rVV10": {"on_each_member's_sign": {"agree": 1, "disagree": 2}, "on_each_pair's_order": {"agree": 3, "disagree": 0}, "mean_difference": 1.66, "mean_absolute_difference_as_percent_of_the_mean_size": 96.0, "mean_absolute_difference_in_changes_between_members_as_percent_of_their_mean_size": 4.5}}}, {"quantity": "the reaction energy, in eV", "methods_and_checks": ["Plane-wave PAW DFT on slabs in the DFT code, with no zero-point terms. A learned potential proposed the structures, r²SCAN+rVV10 converged them, and any other method is a single point on those. This sort of step missed our check against measurements. Against 10 barriers from the gas to the dissociation of H₂, CH₄ and NH₃ on elemental metals, derived from experiments, r²SCAN+rVV10 was off by 0.34 eV on average (55% of their mean size), and too low in 9. Of 24 differences over 0.3 eV between those cases, r²SCAN+rVV10 had the right sign in 24, and was off by 0.26 eV (35%) on average. Most of the references are for a rigid face, where ours relaxes. That of H₂ on Ru is on the way in from the gas, where ours is a later saddle. No precursor was checked. RPBE has no dispersion term, so can put a state that dispersion binds, as it does a large adsorbed molecule, far too high. The methods' agreement is therefore also counted without it."], "members": [{"member": "Al (monomer)", "note": "Its own record lists a doubt. The program warned of one of its states in rev-vdW-DF2 and RPBE.", "rev-vdW-DF2": -0.63, "RPBE": 0.61}, {"member": "Ga", "note": "Its own record lists a doubt. The program warned of one of its states in rev-vdW-DF2 and RPBE.", "rev-vdW-DF2": -0.51, "RPBE": 0.76}, {"member": "In", "note": "Its own record lists a doubt.", "r²SCAN+rVV10": -1.31, "RPBE": 0.67}]}]}